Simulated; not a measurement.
{"formula": "Ti2PTe", "space_group": "R3m", "property": "plasma frequency and Fermi velocity", "method": {"name": "r²SCAN", "program": "The DFT code and BoltzTraP2 26.3.1", "known_error": "In our tests on 28 metals, its plasma frequencies missed the measured ones by 13% in the median and were mostly too high, most of all in the magnets Fe and FeSn, at 1.7 and 2.6 times the measured."}, "notes": ["BoltzTraP2 interpolated the bands from 290 irreducible k-points. The sums over the Fermi surface are at 300 K, without spin–orbit coupling. The plasma frequency is Drude's, unscreened. All electrons are taken to have one mean free path λ, which isn't calculated. Correlations that make electrons heavier are left out."], "structure": {"cell": {"a": 3.652, "c": 19.124}, "sites": [["Ti", "3a", 0, 0, 0], ["Ti", "3a", 0, 0, 0.2034], ["P", "3a", 0, 0, 0.6008], ["Te", "3a", 0, 0, 0.7701]], "relaxed_in": "r²SCAN", "starting_structure": "a calculated one from the Alexandria database"}, "values": {"plasma_frequency_eV": 3.85, "rms_fermi_velocity_1e5_m_per_s": 4.01, "resistivity_times_mean_free_path_1e-16_ohm_m2": 13.7, "lowest_plasma_frequency_eV": 3.79, "highest_plasma_frequency_eV": 3.98, "resistivity_times_mean_free_path_along_best_axis_1e-16_ohm_m2": 12.9, "resistivity_times_mean_free_path_along_worst_axis_1e-16_ohm_m2": 14.2}, "ground_state": {"method": "r²SCAN", "program": "dft", "energy_above_hull_meV_per_atom": 102, "magnetic_order": "none"}, "notes_on_the_results": {"notes": ["The plasma frequency is 3.79 eV in the ab plane and 3.98 along c, with a root mean square of 3.85. On their own k-mesh, these sums have 0.65 states per eV and atom at the Fermi level.", "The resistivity times λ is 14.2 × 10⁻¹⁶ Ω m² in the ab plane and 12.9 along c, with a harmonic mean of 13.7."]}, "run_times": {"this_property": ["r²SCAN single point with band energies, 3 runs (4 atoms, 578 k-points): from 13 s (bands at 132 k-points) to 30 s (bands at 320 k-points) on 4 vCPUs (Intel Xeon), summing to 62 s.", "BoltzTraP2, band interpolation and Boltzmann transport, 2 runs (4 atoms): 4 s (4 bands, 132 irreducible k-points) and 5 s (5 bands, 290 irreducible k-points) on 4 vCPUs (AMD EPYC).", "Together these used 4.7 vCPU-minutes."]}}